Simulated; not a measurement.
{"material": "amorphous Al₇₂Si₁₂Hf₉Ta₇ oxide", "family": "amorphous high-κ oxides", "design": {"base": "Al", "second": "Hf", "second_percent": 9, "third": "Si", "third_percent": 12, "fourth": "Ta", "fourth_percent": 7, "nitrogen": 0}, "nominal_atomic_percent": {"Al": 26.92, "Hf": 3.36, "O": 62.62, "Si": 4.49, "Ta": 2.62}, "method": "One cell of this glass, which learned potentials quenched from the melt and DFT then relaxed. One cell's values scatter about the glass's. Springs kept the hot anions from pairing. So fast a quench leaves more disorder than a real glass has, and the composition may really crystallise or unmix. VASP then calculated the cells in r²SCAN+rVV10 at one k-point, without spin. A cell counts as relaxed if no force is over 0.15 eV/Å. A learned potential proposes how the ions follow a strain or a field, and directions in which it slides are pinned. That can leave one cell's modulus a fifth too high. The moduli are Voigt's averages, an upper bound. Neighbours are counted within 1.32 times the cation's usual distance to its three nearest anions, and their means are over the cations. The mean bond length averages each kind of bond's median. The formation energy is from the elements' crystals and molecules, whose runs had their own cutoff and k-meshes, with no correction. The electrons' responses are plain r²SCAN's. The spectrum is of independent electrons on a finer mesh, with the empty bands raised by HSE06's shift. Tauc's line is fitted where α is 30,000 to 200,000 per cm, and no gap is given where it ends well below the cells' lowest transitions. The index is at 633 nm, from ε∞ in a finite field, with that spectrum's dispersion.", "check_against_measurements": {"summary": "Against measurements on dense films and bulk glasses of oxides and oxynitrides, this method's mean error, and its root-mean-square error in a change, were: density 1% low and 5% (45 cases); Young's modulus 18% low and 21% (29 cases); index 1% high and 3% (34 cases); dielectric constant κ 3% low and 37% (76 cases); Tauc gap 13% low and 23% (31 cases, and 1 with no value). Over amorphous materials of all sorts, they were 1% high and 2% for 50 bond lengths, and 1% high and 13% for 53 coordination numbers. No formation energy or thermal conductivity was compared.", "properties": {"density": {"bar": "met", "least_change_taken_as_resolved": "12%"}, "Young's modulus": {"bar": "missed, with an error in a change of 21% (23% among films), against a bar of 11% and 64% for predicting no change", "least_change_taken_as_resolved": "26%"}, "refractive index": {"bar": "missed, with an error in a change of 4.1% among films, against a bar of 3.5% and 19% for predicting no change", "least_change_taken_as_resolved": "7%"}, "dielectric constant κ": {"bar": "missed, with an error in a change of 37% (45% among films), against a bar of 15% and 90% for predicting no change", "least_change_taken_as_resolved": "57%"}, "Tauc gap": {"bar": "missed, with an error in a change of 23%, against a bar of 9% and 39% for predicting no change", "least_change_taken_as_resolved": "26%"}, "mean bond length": {"bar": "missed, with an error in a change of 2.7% among films, against a bar of 2% and 22% for predicting no change", "least_change_taken_as_resolved": "4%"}, "mean coordination number": {"bar": "missed, with an error in a change of 13% (15% among films), against a bar of 10% and 69% for predicting no change", "least_change_taken_as_resolved": "17%"}}}, "atoms_in_the_cell": {"Al": 27, "Hf": 3, "O": 62, "Si": 4, "Ta": 3}, "density_g_per_cm3": 4.346, "youngs_modulus_gpa": 158.619, "mean_coordination": 4.973, "mean_bond_length_angstrom": 1.861, "formation_energy_ev_per_atom": -3.213, "static_dielectric_constant": 9.554, "refractive_index": 1.752, "tauc_gap_ev": 5.124, "bulk_modulus_gpa": 112.645, "shear_modulus_gpa": 62.68, "electronic_dielectric_constant": 3.008, "hse06_gap_between_levels_at_gamma_ev": 4.693, "failures": [], "structure_from_the_learned_potential": {"cubic_cell_side_angstrom": 10.416, "positions_angstrom": {"Al": [[4.898, 8.71, 8.123], [5.894, 7.067, 0.364], [7.445, 5.752, 2.617], [1.277, 6.057, 4.942], [4.715, 4.325, 2.223], [4.014, 8.287, 5.296], [4.065, 0.409, 9.989], [9.018, 2.351, 9.739], [10.051, 0.488, 2.129], [3.747, 5.265, 6.528], [7.205, 4.378, 10.366], [7.957, 8.684, 1.847], [1.156, 1.172, 9.983], [5.522, 9.834, 2.377], [5.618, 5.618, 4.654], [0.188, 1.389, 6.971], [1.084, 8.71, 5.635], [7.298, 1.084, 3.914], [8.945, 7.113, 4.433], [9.152, 5.101, 8.005], [1.391, 8.217, 3.009], [1.604, 6.202, 8.229], [9.268, 3.074, 1.958], [6.421, 3.947, 7.312], [10.344, 8.445, 0.138], [6.114, 1.971, 0.135], [1.207, 3.692, 6.515]], "Hf": [[8.648, 3.952, 4.941], [4.011, 4.54, 9.668], [3.875, 1.821, 7.448]], "O": [[0.248, 4.276, 1.658], [5.54, 1.125, 3.299], [5.589, 3.627, 0.841], [6.19, 7.73, 9.111], [4.591, 3.55, 3.782], [7.302, 2.615, 4.735], [0.962, 7.505, 1.303], [8.791, 4.146, 9.443], [5.63, 5.677, 2.865], [2.251, 4.739, 5.608], [7.199, 5.883, 0.796], [7.368, 10.029, 2.878], [6.074, 4.512, 8.953], [2.462, 8.738, 4.488], [9.484, 9.451, 1.439], [5.464, 0.457, 0.735], [4.151, 1.49, 5.533], [1.21, 10.144, 2.573], [2.589, 0.989, 0.701], [5.421, 4.751, 6.169], [3.382, 6.172, 8.022], [7.407, 5.782, 4.574], [0.961, 7.689, 8.986], [3.629, 9.005, 9.514], [10.256, 1.746, 0.802], [4.463, 6.158, 0.231], [6.845, 0.133, 5.53], [1.317, 7.134, 6.417], [6.026, 2.256, 7.239], [3.309, 8.865, 6.989], [8.636, 8.032, 10.171], [8.438, 4.306, 2.87], [0.041, 8.23, 4.264], [8.52, 6.71, 7.982], [0.055, 1.913, 8.759], [1.859, 5.348, 9.923], [1.812, 6.369, 3.246], [8.446, 7.219, 2.715], [3.105, 4.371, 1.5], [2.561, 0.709, 8.74], [7.89, 2.812, 0.788], [3.725, 9.584, 2.205], [6.237, 8.385, 1.433], [0.82, 9.976, 6.865], [4.509, 2.195, 9.549], [2.966, 1.593, 3.223], [4.135, 6.523, 5.186], [7.775, 9.344, 7.998], [3.606, 3.792, 7.728], [0.479, 4.893, 7.673], [5.386, 8.827, 4.156], [9.977, 5.678, 4.85], [1.853, 2.113, 6.846], [5.202, 0.071, 8.23], [7.471, 1.498, 9.299], [0.724, 9.88, 9.837], [8.851, 1.125, 6.949], [7.985, 8.264, 5.28], [9.129, 1.628, 3.09], [8.082, 4.281, 6.884], [5.615, 8.346, 6.502], [10.237, 2.921, 5.76]], "Si": [[6.573, 8.948, 5.31], [4.341, 1.97, 4.03], [7.835, 7.922, 8.758], [2.691, 0.373, 2.225]], "Ta": [[2.008, 9.216, 8.406], [1.567, 5.489, 1.403], [7.174, 0.69, 7.486]]}}, "structure_relaxed_by_dft": {"cubic_cell_side_angstrom": 10.361, "positions_angstrom": {"Al": [[4.838, 8.608, 8.077], [5.8, 7.001, 0.438], [7.404, 5.75, 2.612], [1.289, 6.002, 4.907], [4.665, 4.609, 2.012], [4.019, 8.189, 5.245], [4.03, 0.39, 9.926], [8.969, 2.309, 9.689], [10.001, 0.505, 2.18], [3.722, 5.24, 6.493], [7.157, 4.358, 10.295], [7.924, 8.647, 1.786], [1.14, 1.168, 9.932], [5.5, 9.806, 2.367], [5.519, 5.393, 4.541], [0.179, 1.349, 6.911], [1.106, 8.648, 5.601], [7.26, 1.099, 3.907], [8.921, 7.079, 4.401], [9.13, 5.052, 7.966], [1.429, 8.193, 2.983], [1.616, 6.15, 8.203], [9.198, 3.062, 1.929], [6.413, 3.924, 7.25], [10.294, 8.402, 0.162], [6.098, 1.957, 0.172], [1.251, 3.618, 6.51]], "Hf": [[8.614, 3.911, 4.888], [3.994, 4.397, 9.588], [3.856, 1.778, 7.368]], "O": [[0.194, 4.264, 1.609], [5.549, 1.224, 3.225], [5.547, 3.622, 0.802], [6.096, 7.62, 9.104], [4.698, 3.764, 3.652], [7.217, 2.605, 4.774], [1.013, 7.494, 1.294], [8.734, 4.094, 9.39], [5.613, 5.855, 2.801], [2.248, 4.677, 5.564], [7.168, 5.861, 0.775], [7.342, 10.005, 2.837], [6.019, 4.511, 8.879], [2.48, 8.667, 4.457], [9.492, 9.397, 1.493], [5.421, 0.444, 0.717], [4.206, 1.742, 5.445], [1.229, 10.186, 2.65], [2.564, 1.007, 0.693], [5.347, 4.653, 6.141], [3.412, 6.16, 8.0], [7.33, 5.677, 4.549], [0.915, 7.62, 8.96], [3.599, 8.916, 9.484], [10.17, 1.729, 0.801], [4.423, 5.957, 0.476], [6.79, 0.117, 5.498], [1.327, 7.07, 6.394], [5.995, 2.241, 7.256], [3.279, 8.815, 6.936], [8.541, 8.04, 10.199], [8.353, 4.277, 2.83], [0.072, 8.172, 4.231], [8.483, 6.649, 8.037], [0.064, 1.908, 8.697], [1.889, 5.294, 9.854], [1.832, 6.312, 3.219], [8.403, 7.199, 2.701], [3.004, 4.215, 1.527], [2.542, 0.674, 8.696], [7.81, 2.778, 0.783], [3.702, 9.602, 2.238], [6.185, 8.364, 1.418], [0.795, 9.891, 6.834], [4.462, 2.2, 9.486], [3.016, 1.759, 3.153], [4.108, 6.433, 5.128], [7.683, 9.251, 7.986], [3.458, 3.748, 7.698], [0.504, 4.839, 7.641], [5.364, 8.792, 4.116], [9.93, 5.64, 4.813], [1.863, 2.001, 6.744], [5.139, 0.046, 8.166], [7.438, 1.437, 9.267], [0.694, 9.829, 9.776], [8.8, 1.078, 6.906], [7.963, 8.195, 5.281], [9.081, 1.668, 3.127], [8.065, 4.262, 6.837], [5.572, 8.26, 6.463], [10.196, 2.889, 5.752]], "Si": [[6.544, 8.865, 5.279], [4.407, 2.167, 3.928], [7.745, 7.85, 8.778], [2.693, 0.472, 2.247]], "Ta": [[1.975, 9.137, 8.365], [1.564, 5.433, 1.395], [7.119, 0.662, 7.452]]}}, "run_times": ["melt and quench on the learned potential PET-MAD-S 1.6 (with VASP's single points, to correct its pressure), 6 runs (99 to 102 atoms): 3,896 to 8,269 s each on 4 vCPUs (AMD EPYC, Intel Xeon).", "r²SCAN+rVV10 relaxation in VASP, 6 runs (99 to 102 atoms): 234 to 422 s each on 16 vCPUs (AMD EPYC, Intel Xeon).", "r²SCAN response to a field in VASP, 4 runs (99 to 102 atoms): 842 to 1,731 s each on 16 vCPUs (AMD EPYC, Intel Xeon).", "r²SCAN+rVV10 force constants in VASP, 4 runs (99 to 102 atoms): 622 to 831 s each on 16 vCPUs (AMD EPYC).", "r²SCAN+rVV10 elastic constants in VASP, 6 runs (99 to 102 atoms): 677 to 1,389 s each on 16 vCPUs (AMD EPYC, Intel Xeon).", "HSE06 levels in VASP, 4 runs (99 to 102 atoms): 103 to 144 s each on 16 vCPUs (AMD EPYC, Intel Xeon).", "r²SCAN optical spectrum in VASP, 4 runs (99 to 102 atoms): 473 to 544 s each on 16 vCPUs (AMD EPYC)."]}